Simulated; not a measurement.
{"formula": "In8As7P", "space_group": "F-43m", "property": "infrared spectrum", "method": {"name": "r²SCAN+rVV10, from the harmonic vibrations at Γ and the Born charges, with the response to a field in r²SCAN", "program": "dft", "known_error": "In our tests of r²SCAN on 200 measured infrared and Raman lines of 41 crystals, half of the frequencies were within 1.6% and nine in ten within 7%, soft ones worst, but no intensity was compared with a measurement."}, "notes": ["By symmetry, the optical modes are 3A1 + 3E, seen in Raman spectra alone; 8T2, seen in both Raman and infrared spectra; and 4T1, seen in neither.", "Only a few kinds of bond are examined in naming a mode's motion, so it may also stretch others.", "The lines are at their harmonic, transverse frequencies. Stability away from Γ wasn't calculated. Intensities are areas, averaged over directions and for a mole of the formula as it's written. A relative one has the largest as 100, and is null where symmetry forbids the line. Only the main shares of the kinetic energy are given."], "caution": "Some of these results are doubtful; see the notes after them.", "values": {"infrared_active_lines": 8, "strongest_line_cm-1": null}, "structure": {"cell": {"a": 12.114}, "sites": [["In", "16e", 0.1251, 0.1251, 0.1251], ["In", "16e", 0.6228, 0.6228, 0.6228], ["As", "4a", 0, 0, 0], ["As", "24g", 0.5004, 0.25, 0.25], ["P", "4b", 0.5, 0.5, 0.5]], "relaxed_in": "r²SCAN+rVV10", "starting_structure": "an ordered model of a disordered alloy, made by putting other elements into a structure from the Materials Project or the Crystallography Open Database and relaxing it with the learned potential PET-OMat"}, "ground_state": {"method": "r²SCAN+rVV10", "program": "dft", "energy_above_hull_meV_per_atom": 2, "magnetic_order": "none"}, "notes_on_the_results": {"notes": ["In r²SCAN+rVV10 the least direct gap is only 0.23 eV, under our limit of 0.3 eV, below which the response to a field may not be converged. So the spectrum's numbers are only as calculated, and none but the number of lines counts as a value.", "The Born charges, as means over directions and each element's atoms, are 2.59 for In, −2.55 for As and −2.86 for P. A flat surface's strongest phonon polariton, at which the permittivity is −1, lies at 232 cm⁻¹.", "The highest longitudinal wave lies at 305 cm⁻¹.", "The remaining notes are on the crystal's structure and ground state.", "In r²SCAN+rVV10, a gap as narrow as this crystal's is often half the real one, or less."]}, "run_times": {"this_property": ["r²SCAN+rVV10 finite-difference Γ-point phonons with their ground state (16 atoms, 5×5×5 k-mesh): 2.5 min on 16 vCPUs (AMD EPYC).", "r²SCAN DFPT permittivity and Born charges with their ground state (16 atoms, 5×5×5 k-mesh, further k-points of its own for the field's response): 91 s on 16 vCPUs (AMD EPYC).", "Together these used 65 vCPU-minutes."]}}